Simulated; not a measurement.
{"formula": "PaSnCl6", "space_group": "R-3", "property": "magnetic ground state among collinear orders", "method": {"name": "r²SCAN+rVV10", "program": "dft", "known_error": "On compounds of Ce, Yb and the actinides in our tests, it told rightly whether a magnet has a net moment or is an antiferromagnet in 29 of 41, and gave moments to 30 of 43 that have no magnetic order. Its competing phases and elements may have used any of our builds. Put on one zero, their energies agreed within 0.13 meV per atom in nine of ten, but about one magnetic run in fifty ended in another state."}, "notes": ["The moments are spins alone, and a site's is that within a sphere whose radius is about 0.4 of its atom's shortest bond.", "The values with spin–orbit coupling rest on a further run, with no atom moved and the spins started along c. All the others leave it out.", "Few compounds of Pa have been made, so a missing competing phase is likelier than usual.", "A partly filled 5f shell has several states in r²SCAN, and a calculation can end in one that is up to 0.1 eV per atom above the lowest, with another gap and another ranking of the magnetic orders.", "The moments on protactinium are the spins alone, without the orbital moment, which opposes the spin and is usually as large or larger. The real moments on protactinium, and their order, may be quite different, or they may vanish.", "r²SCAN puts the filled 5f levels of protactinium too high and the empty ones too low, so the real gap may be much wider than r²SCAN's, as it was by 1.5 to 2 eV in our tests of three dioxides.", "With spin–orbit coupling a gap in r²SCAN+rVV10 is usually too narrow, so it needn't be nearer the real one than the gap without."], "caution": "Some of these results are doubtful; see the notes after them.", "values": {"magnetic_order": "ferromagnetic", "kind_of_order_is_decided_in_this_method": false, "net_moment_μB_per_formula_unit": 1.0, "magnetisation_T": 0.049, "site_moments_μB": {"Pa": 0.93}, "with_spin_orbit": {"sizes_of_spin_moments_μB": {"Pa": 0.86}, "net_spin_moment_μB_per_formula_unit": 0.93}, "without_it_on_the_same_k_points": {"sizes_of_spin_moments_μB": {"Pa": 0.93}, "net_spin_moment_μB_per_formula_unit": 1.0}, "list_of_orders": [{"order": "spins opposed in none of the Pa–Pa pairs at 6.61 Å and all at 7.33 Å", "energy_meV_per_magnetic_atom": -0.1}, {"order": "parallel spins", "energy_meV_per_magnetic_atom": 0}, {"order": "spins opposed in 2/3 of the Pa–Pa pairs at 6.61 Å and 1/3 at 7.33 Å", "energy_meV_per_magnetic_atom": 0.0}, {"order": "spins opposed in 2/3 of the Pa–Pa pairs at 6.61 Å and 2/3 at 7.33 Å", "energy_meV_per_magnetic_atom": 0.1}]}, "structure": {"cell": {"a": 6.614, "c": 18.759}, "sites": [["Pa", "3a", 0, 0, 0], ["Sn", "3b", 0, 0, 0.5], ["Cl", "18f", -0.0212, 0.3171, 0.0814]], "relaxed_in": "r²SCAN+rVV10", "starting_structure": "a calculated one from the Alexandria database"}, "ground_state": {"method": "r²SCAN+rVV10", "program": "dft", "energy_above_hull_meV_per_atom": 40}, "notes_on_the_results": {"notes": ["By their coarse meshes of k-points, the list's energies can be several meV off.", "The lowest orders that were compared lie within 1 meV per magnetic atom of each other, so in this method the crystal would order only below about 10 K, if at all, unless other pairs of spins couple more strongly.", "The magnetic order is undecided, since the lowest states are too close to rank with confidence. One of them has opposed spins and no net moment, and the values are for another.", "No state is clearly lower than this one, of those found from five collinear starts. The list's distances and energies, per Pa, are from rougher runs with fewer k-points, on the structure relaxed from parallel spins. With the full k-points, and relaxed only where that promised a gain, the best other state lies 0.1 meV per Pa lower. That is so slight that parallel spins are shown by convention. The gap depends on the order: in r²SCAN+rVV10 and on the same k-points, another state, with opposed spins and no net moment, has a gap that is 0.10 eV wider. The list leaves out the state without moments, which lies at +608."]}}